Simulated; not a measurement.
{"formula": "Nb3V2B6", "space_group": "Cmmm", "property": "plasma frequency and Fermi velocity", "method": {"name": "r²SCAN", "program": "The DFT code and BoltzTraP2 26.3.1", "known_error": "In our tests on 28 metals, its plasma frequencies missed the measured ones by 13% in the median and were mostly too high, most of all in the magnets Fe and FeSn, at 1.7 and 2.6 times the measured."}, "notes": ["BoltzTraP2 interpolated the bands from 818 irreducible k-points. The sums over the Fermi surface are at 300 K, without spin–orbit coupling. The plasma frequency is Drude's, unscreened. All electrons are taken to have one mean free path λ, which isn't calculated. Correlations that make electrons heavier are left out."], "values": {"plasma_frequency_eV": 4.51, "rms_fermi_velocity_1e5_m_per_s": 5.02, "resistivity_times_mean_free_path_1e-16_ohm_m2": 12.7, "lowest_plasma_frequency_eV": 4.11, "highest_plasma_frequency_eV": 4.82, "resistivity_times_mean_free_path_along_best_axis_1e-16_ohm_m2": 11.6, "resistivity_times_mean_free_path_along_worst_axis_1e-16_ohm_m2": 15.1}, "structure": {"cell": {"a": 3.08, "b": 22.167, "c": 3.218}, "sites": [["Nb", "2a", 0, 0, 0], ["Nb", "4i", 0, 0.3809, 0], ["V", "4j", 0, 0.1982, 0.5], ["B", "4i", 0, 0.2723, 0], ["B", "4j", 0, 0.0846, 0.5], ["B", "4j", 0, 0.4586, 0.5]], "relaxed_in": "r²SCAN", "starting_structure": "a calculated one from the Open Quantum Materials Database"}, "ground_state": {"method": "r²SCAN", "program": "dft", "energy_above_hull_meV_per_atom": 43, "magnetic_order": "none"}, "notes_on_the_results": {"notes": ["The plasma frequency is 4.82 eV along b, 4.57 along a and 4.11 along c, with a root mean square of 4.51. On their own k-mesh, these sums have 0.31 states per eV and atom at the Fermi level.", "The resistivity times λ is 11.6 × 10⁻¹⁶ Ω m² along b, 12.0 along a and 15.1 along c, with a harmonic mean of 12.7."]}, "run_times": {"this_property": ["r²SCAN single point with band energies, 5 runs (11 atoms, 560 k-points): from 8 s (bands at 320 k-points) to 13 s (bands at 818 k-points) on 16 vCPUs (AMD EPYC), summing to 50 s.", "BoltzTraP2, band interpolation and Boltzmann transport, 3 runs (11 atoms, 6 bands): from 6 s (128 irreducible k-points) to 9 s (818 irreducible k-points) on 4 vCPUs (AMD EPYC), summing to 21 s.", "Together these used 15 vCPU-minutes."]}}